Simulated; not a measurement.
{"material": "amorphous Ta₇₂Mg₂₈ oxide", "family": "amorphous high-κ oxides", "design": {"base": "Ta", "second": "Mg", "second_percent": 28, "third": null, "third_percent": 0, "fourth": null, "fourth_percent": 0, "nitrogen": 0}, "nominal_atomic_percent": {"Mg": 9.09, "O": 67.53, "Ta": 23.38}, "method": "One cell of this glass, which learned potentials quenched from the melt and DFT then relaxed. One cell's values scatter about the glass's. Springs kept the hot anions from pairing. So fast a quench leaves more disorder than a real glass has, and the composition may really crystallise or unmix. VASP then calculated the cells in r²SCAN+rVV10 at one k-point, without spin. A cell counts as relaxed if no force is over 0.15 eV/Å. A learned potential proposes how the ions follow a strain or a field, and directions in which it slides are pinned. That can leave one cell's modulus a fifth too high. The moduli are Voigt's averages, an upper bound. Neighbours are counted within 1.32 times the cation's usual distance to its three nearest anions, and their means are over the cations. The mean bond length averages each kind of bond's median. The formation energy is from the elements' crystals and molecules, whose runs had their own cutoff and k-meshes, with no correction. The electrons' responses are plain r²SCAN's. The spectrum is of independent electrons on a finer mesh, with the empty bands raised by HSE06's shift. Tauc's line is fitted where α is 30,000 to 200,000 per cm, and no gap is given where it ends well below the cells' lowest transitions. The index is at 633 nm, from ε∞ in a finite field, with that spectrum's dispersion.", "check_against_measurements": {"summary": "Against measurements on dense films and bulk glasses of oxides and oxynitrides, this method's mean error, and its root-mean-square error in a change, were: density 1% low and 5% (45 cases); Young's modulus 18% low and 21% (29 cases); index 1% high and 3% (34 cases); dielectric constant κ 3% low and 37% (76 cases); Tauc gap 13% low and 23% (31 cases, and 1 with no value). Over amorphous materials of all sorts, they were 1% high and 2% for 50 bond lengths, and 1% high and 13% for 53 coordination numbers. No formation energy or thermal conductivity was compared.", "properties": {"density": {"bar": "met", "least_change_taken_as_resolved": "12%"}, "Young's modulus": {"bar": "missed, with an error in a change of 21% (23% among films), against a bar of 11% and 64% for predicting no change", "least_change_taken_as_resolved": "26%"}, "refractive index": {"bar": "missed, with an error in a change of 4.1% among films, against a bar of 3.5% and 19% for predicting no change", "least_change_taken_as_resolved": "7%"}, "dielectric constant κ": {"bar": "missed, with an error in a change of 37% (45% among films), against a bar of 15% and 90% for predicting no change", "least_change_taken_as_resolved": "57%"}, "Tauc gap": {"bar": "missed, with an error in a change of 23%, against a bar of 9% and 39% for predicting no change", "least_change_taken_as_resolved": "26%"}, "mean bond length": {"bar": "missed, with an error in a change of 2.7% among films, against a bar of 2% and 22% for predicting no change", "least_change_taken_as_resolved": "4%"}, "mean coordination number": {"bar": "missed, with an error in a change of 13% (15% among films), against a bar of 10% and 69% for predicting no change", "least_change_taken_as_resolved": "17%"}}}, "atoms_in_the_cell": {"Mg": 9, "O": 69, "Ta": 24}, "density_g_per_cm3": 7.049, "youngs_modulus_gpa": 102.168, "mean_coordination": 5.576, "mean_bond_length_angstrom": 1.984, "formation_energy_ev_per_atom": -3.033, "static_dielectric_constant": 16.639, "refractive_index": 2.031, "tauc_gap_ev": 4.852, "bulk_modulus_gpa": 71.93, "shear_modulus_gpa": 40.438, "electronic_dielectric_constant": 3.974, "hse06_gap_between_levels_at_gamma_ev": 4.898, "failures": [], "structure_from_the_learned_potential": {"cubic_cell_side_angstrom": 11.084, "positions_angstrom": {"Mg": [[8.694, 5.477, 3.981], [6.623, 6.438, 1.035], [1.429, 1.029, 4.356], [10.355, 10.812, 8.473], [4.294, 4.981, 5.318], [10.648, 2.718, 9.81], [10.937, 7.736, 0.57], [9.572, 7.428, 6.286], [1.954, 1.115, 7.667]], "O": [[7.707, 4.704, 0.967], [10.411, 6.467, 4.433], [0.423, 10.063, 0.618], [1.346, 10.256, 3.688], [2.345, 0.462, 1.374], [5.435, 0.041, 11.006], [2.216, 5.302, 3.055], [4.558, 1.201, 4.73], [8.116, 6.826, 2.616], [8.917, 3.702, 10.15], [8.514, 3.24, 6.81], [6.266, 1.475, 2.714], [1.482, 10.631, 8.888], [3.999, 0.887, 7.546], [10.667, 3.178, 0.83], [0.324, 4.575, 9.043], [1.14, 7.993, 2.035], [1.42, 2.236, 10.368], [0.05, 3.463, 6.009], [6.913, 10.202, 9.206], [2.069, 0.141, 5.972], [6.343, 7.483, 8.605], [9.404, 9.664, 9.87], [1.296, 2.492, 3.089], [4.286, 4.254, 9.033], [2.113, 8.604, 7.363], [0.204, 6.201, 7.141], [8.289, 1.134, 0.014], [6.076, 2.758, 0.44], [1.688, 7.705, 4.614], [4.667, 6.753, 4.4], [2.187, 3.063, 8.072], [7.742, 10.433, 1.558], [9.603, 8.885, 1.456], [9.875, 6.162, 10.693], [9.556, 4.0, 2.89], [6.355, 2.025, 9.152], [2.648, 9.532, 10.926], [4.804, 5.959, 1.688], [10.908, 1.599, 7.763], [3.604, 9.353, 5.28], [0.891, 7.645, 9.799], [7.975, 8.895, 6.963], [10.825, 5.964, 1.806], [10.402, 1.522, 4.533], [7.344, 3.994, 4.409], [5.424, 5.727, 6.807], [10.807, 9.1, 6.169], [9.077, 0.194, 6.888], [6.071, 5.461, 10.406], [3.606, 9.007, 2.56], [3.672, 7.037, 9.169], [2.534, 4.962, 6.075], [6.135, 11.047, 7.0], [6.97, 4.588, 8.38], [3.258, 3.755, 0.546], [9.246, 7.33, 8.426], [7.468, 7.935, 11.013], [10.655, 0.73, 10.312], [6.163, 8.507, 2.579], [8.459, 9.424, 4.282], [7.576, 1.275, 5.105], [10.14, 0.747, 1.98], [5.922, 9.812, 4.936], [5.589, 3.333, 6.008], [3.667, 1.255, 9.905], [4.642, 3.743, 3.544], [4.268, 9.74, 8.732], [8.153, 5.995, 5.881]], "Ta": [[5.217, 5.986, 8.699], [7.774, 8.531, 9.306], [3.142, 3.018, 9.844], [5.447, 0.376, 8.98], [9.573, 4.735, 0.919], [2.792, 8.757, 9.164], [7.03, 3.754, 10.197], [0.816, 6.582, 3.338], [6.253, 2.424, 4.386], [1.146, 4.442, 7.096], [7.092, 4.57, 6.464], [10.62, 2.411, 2.685], [9.508, 10.697, 0.502], [10.802, 6.433, 9.012], [4.431, 10.985, 5.976], [1.481, 9.244, 5.711], [1.513, 0.309, 10.684], [6.637, 0.965, 0.932], [7.672, 10.305, 5.885], [9.735, 1.952, 6.283], [4.804, 8.469, 3.922], [3.745, 4.612, 2.168], [8.065, 8.701, 2.591], [2.0, 9.77, 1.998]]}}, "structure_relaxed_by_dft": {"cubic_cell_side_angstrom": 11.01, "positions_angstrom": {"Mg": [[8.67, 5.456, 4.028], [6.452, 6.476, 1.089], [1.434, 1.01, 4.264], [10.322, 10.743, 8.386], [4.244, 4.891, 5.305], [10.495, 2.776, 9.869], [10.951, 7.653, 0.587], [9.531, 7.394, 6.245], [1.933, 1.114, 7.571]], "O": [[7.468, 4.678, 1.035], [10.365, 6.452, 4.427], [0.457, 10.025, 0.58], [1.381, 10.159, 3.635], [2.332, 0.515, 1.377], [5.358, 11.001, 10.928], [2.218, 5.188, 3.125], [4.578, 1.182, 4.656], [8.313, 6.649, 2.429], [8.75, 3.756, 10.199], [8.438, 3.211, 6.859], [6.378, 1.434, 2.715], [1.479, 10.55, 8.826], [3.985, 0.926, 7.486], [10.537, 3.29, 0.844], [0.222, 4.521, 8.971], [1.247, 7.921, 2.018], [1.368, 2.29, 10.306], [10.912, 3.527, 5.901], [6.889, 10.157, 9.141], [2.127, 0.142, 5.885], [6.251, 7.49, 8.584], [9.366, 9.596, 9.783], [1.351, 2.527, 3.048], [4.356, 4.164, 8.986], [2.077, 8.53, 7.295], [0.192, 6.205, 7.115], [8.224, 1.132, 0.003], [5.895, 2.72, 0.486], [1.747, 7.638, 4.575], [4.613, 6.633, 4.391], [2.151, 3.076, 7.999], [7.697, 10.299, 1.524], [9.642, 8.831, 1.436], [9.745, 6.188, 10.679], [9.464, 4.002, 2.932], [6.261, 2.016, 9.137], [2.679, 9.469, 10.877], [4.642, 5.939, 1.689], [10.897, 1.524, 7.556], [3.626, 9.234, 5.275], [0.887, 7.595, 9.751], [7.91, 8.808, 6.904], [10.857, 5.908, 1.776], [10.378, 1.498, 4.466], [7.315, 3.991, 4.418], [5.36, 5.688, 6.759], [10.736, 9.069, 6.093], [9.0, 0.156, 6.868], [5.928, 5.52, 10.397], [3.717, 9.024, 2.522], [3.561, 6.953, 9.095], [2.452, 4.897, 5.983], [6.102, 10.946, 6.926], [6.929, 4.647, 8.393], [3.163, 3.772, 0.498], [9.134, 7.265, 8.372], [7.435, 7.919, 11.009], [10.577, 0.764, 10.199], [6.196, 8.153, 2.562], [8.409, 9.257, 4.202], [7.634, 1.294, 5.105], [10.113, 0.794, 1.927], [5.913, 9.739, 4.827], [5.565, 3.29, 6.003], [3.542, 1.187, 9.857], [4.693, 3.662, 3.501], [4.232, 9.659, 8.631], [8.097, 5.985, 5.873]], "Ta": [[5.145, 5.98, 8.641], [7.729, 8.48, 9.268], [3.108, 2.995, 9.747], [5.395, 0.358, 8.914], [9.357, 4.82, 1.018], [2.732, 8.702, 9.087], [6.857, 3.801, 10.211], [0.846, 6.505, 3.321], [6.229, 2.423, 4.347], [1.049, 4.42, 7.013], [7.05, 4.546, 6.476], [10.588, 2.459, 2.647], [9.487, 10.636, 0.485], [10.682, 6.384, 8.988], [4.402, 10.906, 5.922], [1.489, 9.183, 5.618], [1.539, 0.372, 10.602], [6.581, 0.945, 0.898], [7.642, 10.207, 5.803], [9.607, 1.909, 6.181], [4.812, 8.345, 3.905], [3.694, 4.513, 2.156], [8.074, 8.563, 2.48], [2.076, 9.696, 1.927]]}}, "run_times": ["melt and quench on the learned potential PET-MAD-S 1.6 (with VASP's single points, to correct its pressure), 6 runs (102 to 104 atoms): 7,402 to 7,946 s each on 4 vCPUs (AMD EPYC).", "r²SCAN+rVV10 relaxation in VASP, 6 runs (102 to 104 atoms): 411 to 903 s each on 16 vCPUs (AMD EPYC, Intel Xeon).", "r²SCAN response to a field in VASP, 4 runs (102 to 104 atoms): 1,175 to 3,326 s each on 16 vCPUs (AMD EPYC, Intel Xeon).", "r²SCAN+rVV10 force constants in VASP, 4 runs (102 to 104 atoms): 672 to 995 s each on 16 vCPUs (AMD EPYC).", "r²SCAN+rVV10 elastic constants in VASP, 6 runs (102 to 104 atoms): 955 to 1,471 s each on 16 vCPUs (AMD EPYC, Intel Xeon).", "HSE06 levels in VASP, 4 runs (102 to 104 atoms): 245 to 335 s each on 16 vCPUs (AMD EPYC).", "r²SCAN optical spectrum in VASP, 4 runs (102 to 104 atoms): 562 to 1,541 s each on 16 vCPUs (AMD EPYC, Intel Xeon)."]}